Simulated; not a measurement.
{"formula": "LiUF4", "space_group": "C2/c", "property": "orbital make-up of the electronic states", "method": {"name": "r²SCAN+U (U = 1 eV on uranium), with Löwdin's projections of the states", "program": "dft", "known_error": "We haven't tested it with a U on an f shell, and without a U another choice of orbitals often changes a share by 10 to 60% of itself, and typically moves a centre by 0.1 eV, or by 0.3 for an early metal's d and 0.7 for a metal's p."}, "notes": ["The DFT code projects the states on free atoms' orbitals, made orthogonal by Löwdin's method, and our own script averages over energy, so counts and shares are approximate.", "A shell's centre is the mean energy of the middle 80% of its filled states, over all its element's atoms, and its marks are the means around their 10% and 90% points. Its count includes its share of the bonds, so a formally empty shell has one too.", "What a shell has below the lowest energy that is counted, as in the 2s bands of N, O and F, is left out, so its count can be short.", "Energies are from the valence-band top, and states are counted down to −12 eV. A shell may have gaps between its marks, so its centre is a mean and needn't be a level. Weight in a distant band can pull a mark far out, and the centre too.", "The U lowers the filled states of the shell that it acts on and raises the empty ones, so these figures depend on its size.", "In reality the 5f states of U are much changed by spin–orbit coupling and by correlation, which are left out, so their figures are only a rough guide.", "The shares of the highest filled and the lowest empty state are means over any states that are degenerate with them. Those within 0.3 eV can differ, since a flatter band nearby can outweigh that state.", "The rest of the states lies in shells that aren't named, such as most elements' outer s, or in no orbital, as between the atoms. At the lowest empty state it is so large that the named shells are a poor description. Most metals' empty p shells aren't projected on, so their neighbours' counts and shares take in part of that weight.", "The d shell of U is wide enough to take in part of the neighbours' states, so its weight in the filled states can be too high.", "The remaining notes are on the crystal's structure and ground state.", "The ground state's moments on uranium are the spins alone, without the orbital moments that spin–orbit coupling brings. The real moments on uranium, and their order, may be quite different, or they may vanish.", "In our tests on UO₂, CeO₂ and CeF₃, the gap in r²SCAN+U was about 1 to 3 eV too narrow (against the measured gaps in Chen and Kaltsoyannis, J. Phys. Chem. C 126, 11426, 2022; Lukens et al., Chemical Science, 2023; and Itoh et al., Journal of Luminescence, 2009).", "With spin–orbit coupling a gap in r²SCAN+U is usually too narrow, so it needn't be nearer the real one than the gap without.", "r²SCAN+U can choose the wrong magnetic order, or give one to a crystal that really has none."], "caution": "The crystal's structure or ground state is in some doubt; see the notes after the results.", "values": {"filled_shells": {"U 6d": {"electrons_per_atom": 0.9, "centre_eV": -7.6, "lower_mark_eV": -8.1, "upper_mark_eV": -6.6}, "U 5f": {"electrons_per_atom": 3.2, "centre_eV": -0.09, "lower_mark_eV": -3.1, "upper_mark_eV": 0.0}, "F 2p": {"electrons_per_atom": 5.6, "centre_eV": -6.88, "lower_mark_eV": -7.9, "upper_mark_eV": -6.1}}, "shares_within_0.3_eV_of_the_valence_band_top_percent": {"U 5f": 96, "F 2p": 3, "U 6d": 1}, "shares_within_0.3_eV_of_the_conduction_band_bottom_percent": {"U 5f": 83, "U 6d": 9, "F 2p": 2, "the rest": 6}, "shares_of_the_highest_filled_state_percent": {"U 5f": 95, "F 2p": 3, "U 6d": 1, "the rest": 1}, "shares_of_the_lowest_empty_state_percent": {"U 5f": 15, "U 6d": 7, "F 2p": 1, "the rest": 77}}, "structure": {"cell": {"a": 7.44, "b": 11.658, "c": 5.238, "beta": 133.83}, "sites": [["Li", "4e", 0, 0.1177, 0.25], ["U", "4e", 0, 0.6274, 0.25], ["F", "8f", 0.1473, 0.2036, 0.127], ["F", "8f", 0.2287, 0.4563, 0.3226]], "relaxed_in": "r²SCAN+U (U = 1 eV on uranium)", "starting_structure": "a calculated one from the Alexandria database"}, "ground_state": {"method": "r²SCAN+U", "program": "dft", "energy_above_hull_meV_per_atom": 48, "magnetic_order": "antiferromagnetic"}, "notes_on_the_results": {"notes": ["The remaining notes are on the crystal's structure and ground state.", "The electrons with a U may settle in several states, and this is the lowest that a search found in this cell."]}, "run_times": {"this_property": ["r²SCAN+U single point with density of states (24 atoms, 75 k-points, 605-point k-mesh for the density of states, spin-polarised): 1.9 min on 16 vCPUs (Intel Xeon)."]}}